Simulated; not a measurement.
{"formula": "Au4SnSb2", "space_group": "C2/c", "property": "plasma frequency and Fermi velocity", "method": {"name": "r²SCAN", "program": "The DFT code and BoltzTraP2 26.3.1", "known_error": "In our tests on 28 metals, its plasma frequencies missed the measured ones by 13% in the median and were mostly too high, most of all in the magnets Fe and FeSn, at 1.7 and 2.6 times the measured."}, "notes": ["BoltzTraP2 interpolated the bands from 11621 irreducible k-points. The sums over the Fermi surface are at 300 K, without spin–orbit coupling. The plasma frequency is Drude's, unscreened. All electrons are taken to have one mean free path λ, which isn't calculated. Correlations that make electrons heavier are left out."], "values": {"plasma_frequency_eV": 3.74, "rms_fermi_velocity_1e5_m_per_s": 6.0, "resistivity_times_mean_free_path_1e-16_ohm_m2": 22.7, "lowest_plasma_frequency_eV": 3.44, "highest_plasma_frequency_eV": 4.13, "resistivity_times_mean_free_path_along_best_axis_1e-16_ohm_m2": 19.5, "resistivity_times_mean_free_path_along_worst_axis_1e-16_ohm_m2": 26.4}, "structure": {"cell": {"a": 13.299, "b": 6.71, "c": 7.222, "beta": 105.39}, "sites": [["Au", "8f", 0.0918, 0.0211, 0.1628], ["Au", "8f", 0.1004, 0.3231, 0.4387], ["Sn", "4e", 0, 0.6659, 0.25], ["Sb", "8f", 0.2125, 0.3689, 0.1453]], "relaxed_in": "r²SCAN", "starting_structure": "a calculated one from the Alexandria database"}, "ground_state": {"method": "r²SCAN", "program": "dft", "energy_above_hull_meV_per_atom": 56, "magnetic_order": "none"}, "notes_on_the_results": {"notes": ["The plasma frequency is 4.13 eV at 11° from the normal to the bc plane, 3.62 along b and 3.44 at 11° from c, with a root mean square of 3.74. On their own k-mesh, these sums have 0.33 states per eV and atom at the Fermi level.", "The resistivity times λ is 19.5 × 10⁻¹⁶ Ω m² at 5° from the normal to the bc plane, 23.3 along b and 26.4 at 5° from c, with a harmonic mean of 22.7."]}, "run_times": {"this_property": ["r²SCAN single point with band energies, 26 runs (14 atoms, 144 k-points): from 22 s (bands at 82 k-points) to 92 s (bands at 969 k-points) on 16 vCPUs, summing to 26 min.", "BoltzTraP2, band interpolation and Boltzmann transport, 4 runs (14 atoms): from 3 s (4 bands, 82 irreducible k-points) to 10 s (5 bands, 1,411 irreducible k-points) on 4 vCPUs (AMD EPYC), summing to 24 s.", "BoltzTraP2, band interpolation and Boltzmann transport, 2 runs (14 atoms, 5 bands): 38 s (3,914 irreducible k-points) and 6.3 min (11,621 irreducible k-points) on 32 vCPUs (AMD EPYC).", "Together these used 11 vCPU-hours."]}}